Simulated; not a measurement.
{"formula": "Ag3P2O7", "space_group": "Imma", "property": "effective masses", "method": {"name": "r²SCAN without spin–orbit coupling or phonons, as the bare bands' conductivity masses, averaged over each edge's carriers at 300 K", "program": "The DFT code and BoltzTraP2 26.3.1", "known_error": "We have no test on magnets, whose masses depend strongly on the functional."}, "notes": ["A carrier's mass is the harmonic mean over directions.", "The distance to the next band is the least at one k-point, among the states within 0.1 eV of the edge.", "The moments are held in their order, which a real crystal may have lost at 300 K. Another order, even of nearly the same energy, can halve or double a heavy mass.", "Coordinates of k are in the reciprocal axes of the conventional cell.", "The remaining notes are on the crystal's structure and ground state.", "r²SCAN can choose the wrong magnetic order, or give one to a crystal that really has none."], "caution": "Some of these results are doubtful; see the notes after them.", "structure": {"cell": {"a": 8.686, "b": 14.099, "c": 5.568}, "sites": [["Ag", "4c", 0.25, 0.25, 0.25], ["Ag", "8f", 0.2075, 0, 0], ["P", "8h", 0, 0.1461, 0.6132], ["O", "4e", 0, 0.25, 0.7358], ["O", "8h", 0, 0.0754, 0.8156], ["O", "16j", 0.1473, 0.139, 0.4618]], "relaxed_in": "r²SCAN", "starting_structure": "a calculated one from the Open Quantum Materials Database"}, "values": {"electron_mass_mₑ": 1.8, "electron_masses_by_direction_mₑ": {"along a": 1.4, "along b": 1.4, "along c": 4.8}, "electron_density_of_states_mass_mₑ": 2.3, "effective_density_of_conduction_states_at_300_K_per_cm3": 9e+19, "conduction_bottom_at": "zone-boundary point k = (0.5, 0, 0.5)", "distance_to_the_next_conduction_band_of_its_spin_eV": 1.89, "hole_mass_mₑ": 1.2, "hole_masses_by_direction_mₑ": {"along a": 0.71, "along b": 1.8, "along c": 2.0}, "hole_density_of_states_mass_mₑ": 1.3, "effective_density_of_valence_states_at_300_K_per_cm3": 3.7e+19, "valence_top_at": "zone-boundary point k = (0.5, 0, 0.5)", "distance_to_the_next_valence_band_of_its_spin_eV": 0.19}, "ground_state": {"method": "r²SCAN", "program": "dft", "energy_above_hull_meV_per_atom": 0, "magnetic_order": "antiferromagnetic"}, "notes_on_the_results": {"notes": ["The gap of these bands, 0.21 eV, is well under HSE06's, 1.27, so their edges may be other states than the real ones, or have other shapes.", "The remaining notes are on the crystal's structure and ground state.", "The crystal's relaxation began in space group C2/c with 24 atoms in the primitive cell, and ended within 0.03 Å of the higher symmetry of space group Imma.", "Without a U, the gap in r²SCAN of a compound with moments on an open d shell can be several times too narrow."]}, "run_times": {"this_property": ["r²SCAN single point with band energies, 5 runs (24 atoms, 120 k-points, spin-polarised): from 69 s (bands at 101 k-points) to 2.0 min (bands at 262 k-points) on 16 vCPUs (AMD EPYC), summing to 8.0 min.", "BoltzTraP2, band interpolation and Boltzmann transport (24 atoms, 8 bands, 615 irreducible k-points): 8 s on 4 vCPUs (AMD EPYC).", "Together these used 2.1 vCPU-hours."]}}